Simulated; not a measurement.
{"series": "Ne through openings in monolayer 1T-HfS₂", "what_changes": "the opening", "about": "These values are gathered from the members' own records, and the series may have further members that aren't given here. A pair of members is compared in the methods that have both. The methods disagree on it if two put it in opposite orders, each by more than any stated margin, and it's otherwise too close to tell if one is within that margin. Signs are counted likewise. A percentage is null where the mean size is within the margin. Agreement between methods doesn't show that they're right.", "quantities": [{"quantity": "the highest saddle on the lowest way through that was found, over the free gas and the empty sheet (negative where it's no barrier to a molecule that comes from the gas), in eV", "methods_and_checks": ["Plane-wave PAW DFT in VASP 6.6.1, on a neutral, free-standing sheet. r²SCAN+rVV10 (in TaS₂ and NbS₂, rev-vdW-DF2) relaxed the minima and paths, which the learned potential PET-MAD-S 1.6 proposed, and the other functionals are single points at its structures. Energies are static, with no zero-point terms. This kind missed four of its five marks against measurements, in r²SCAN+rVV10, one of them only for want of two rates. The barriers out of bilayer silica's cage for Ar, Kr and Xe are 1% under, 11% over and 22% over those that we infer from release temperatures on Ru (Zhong et al., Adv. Funct. Mater. 29, 1806583), so their rise from Ar to Xe is 57% too steep. Ten wells on graphene are 19% deeper in all than values scaled from graphite's, and neon's twice as deep. Three wells' heights are within 4%. Of twelve measured limits on rates through perfect sheets, ten are met, and for two we have no rate. We found no measured barrier for a known vacancy, boundary or hole, so those are unchecked. The search can miss a lower path or minimum. Eight random cases were searched again, harder and from another seed: seven gave the same within 2 meV, and one a top 16% higher. In cells 1.8 times as large, three cases on graphene and h-BN had tops and wells within 7%. The other functionals are at the main one's lattice constant, so part of their spread is strain. In graphene and h-BN, RPBE gains about 0.8 eV for each Å by which the sheet's bonds lengthen in all, which can be most of a low barrier, and rev-vdW-DF2 a third of that. On the chalcogenides that turns the relaxations' noise into up to 0.01 eV, or all of helium's well. "], "members": [{"member": "no defect", "note": "The finer k-mesh moved r²SCAN+rVV10's top by 0.34 eV (8%), so it probably depends on the cell's size too.", "r²SCAN+rVV10": 4.22, "HSE06+D3(BJ)": 4.42, "rev-vdW-DF2": 4.06, "RPBE+D3(0)": 4.26}, {"member": "one S vacancy in the upper face", "r²SCAN+rVV10": 3.52, "HSE06+D3(BJ)": 3.64, "rev-vdW-DF2": 3.49, "RPBE+D3(0)": 3.83}], "agreement": {"margin": 0.05, "all methods": {"on_each_member's_sign": {"agree": 2, "disagree": 0}, "on_each_pair's_order": {"agree": 1, "disagree": 0}}, "HSE06+D3(BJ) against r²SCAN+rVV10": {"on_each_member's_sign": {"agree": 2, "disagree": 0}, "on_each_pair's_order": {"agree": 1, "disagree": 0}, "mean_difference": 0.16, "mean_absolute_difference_as_percent_of_the_mean_size": 4.1, "mean_absolute_difference_in_changes_between_members_as_percent_of_their_mean_size": 11.4}, "rev-vdW-DF2 against r²SCAN+rVV10": {"on_each_member's_sign": {"agree": 2, "disagree": 0}, "on_each_pair's_order": {"agree": 1, "disagree": 0}, "mean_difference": -0.095, "mean_absolute_difference_as_percent_of_the_mean_size": 2.5, "mean_absolute_difference_in_changes_between_members_as_percent_of_their_mean_size": 18.6}, "RPBE+D3(0) against r²SCAN+rVV10": {"on_each_member's_sign": {"agree": 2, "disagree": 0}, "on_each_pair's_order": {"agree": 1, "disagree": 0}, "mean_difference": 0.175, "mean_absolute_difference_as_percent_of_the_mean_size": 4.5, "mean_absolute_difference_in_changes_between_members_as_percent_of_their_mean_size": 38.6}}}, {"quantity": "the lowest unbonded minimum that was found at the opening before any hump of the way through, from above, over the free gas and the empty sheet (negative where it binds), in eV", "methods_and_checks": ["Plane-wave PAW DFT in VASP 6.6.1, on a neutral, free-standing sheet. r²SCAN+rVV10 (in TaS₂ and NbS₂, rev-vdW-DF2) relaxed the minima and paths, which the learned potential PET-MAD-S 1.6 proposed, and the other functionals are single points at its structures. Energies are static, with no zero-point terms. This kind missed four of its five marks against measurements, in r²SCAN+rVV10, one of them only for want of two rates. The barriers out of bilayer silica's cage for Ar, Kr and Xe are 1% under, 11% over and 22% over those that we infer from release temperatures on Ru (Zhong et al., Adv. Funct. Mater. 29, 1806583), so their rise from Ar to Xe is 57% too steep. Ten wells on graphene are 19% deeper in all than values scaled from graphite's, and neon's twice as deep. Three wells' heights are within 4%. Of twelve measured limits on rates through perfect sheets, ten are met, and for two we have no rate. We found no measured barrier for a known vacancy, boundary or hole, so those are unchecked. The search can miss a lower path or minimum. Eight random cases were searched again, harder and from another seed: seven gave the same within 2 meV, and one a top 16% higher. In cells 1.8 times as large, three cases on graphene and h-BN had tops and wells within 7%. The other functionals are at the main one's lattice constant, so part of their spread is strain. In graphene and h-BN, RPBE gains about 0.8 eV for each Å by which the sheet's bonds lengthen in all, which can be most of a low barrier, and rev-vdW-DF2 a third of that. On the chalcogenides that turns the relaxations' noise into up to 0.01 eV, or all of helium's well. "], "members": [{"member": "no defect", "r²SCAN+rVV10": -0.051, "HSE06+D3(BJ)": -0.039, "rev-vdW-DF2": -0.036, "RPBE+D3(0)": -0.038}, {"member": "one S vacancy in the upper face", "r²SCAN+rVV10": -0.131, "HSE06+D3(BJ)": -0.065, "rev-vdW-DF2": -0.06, "RPBE+D3(0)": -0.069}], "agreement": {"margin": 0.02, "all methods": {"on_each_member's_sign": {"agree": 2, "disagree": 0}, "on_each_pair's_order": {"agree": 1, "disagree": 0}}, "HSE06+D3(BJ) against r²SCAN+rVV10": {"on_each_member's_sign": {"agree": 2, "disagree": 0}, "on_each_pair's_order": {"agree": 1, "disagree": 0}, "mean_difference": 0.039, "mean_absolute_difference_as_percent_of_the_mean_size": 42.9, "mean_absolute_difference_in_changes_between_members_as_percent_of_their_mean_size": 67.5}, "rev-vdW-DF2 against r²SCAN+rVV10": {"on_each_member's_sign": {"agree": 2, "disagree": 0}, "on_each_pair's_order": {"agree": 1, "disagree": 0}, "mean_difference": 0.043, "mean_absolute_difference_as_percent_of_the_mean_size": 47.3, "mean_absolute_difference_in_changes_between_members_as_percent_of_their_mean_size": 70.0}, "RPBE+D3(0) against r²SCAN+rVV10": {"on_each_member's_sign": {"agree": 2, "disagree": 0}, "on_each_pair's_order": {"agree": 1, "disagree": 0}, "mean_difference": 0.0375, "mean_absolute_difference_as_percent_of_the_mean_size": 41.2, "mean_absolute_difference_in_changes_between_members_as_percent_of_their_mean_size": 61.2}}}]}